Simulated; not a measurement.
{"formula": "Cu2ZrSe2S", "space_group": "C2/m", "property": "spin–orbit splittings at the band edges", "method": {"name": "r²SCAN with spin–orbit coupling", "program": "dft", "known_error": "In our tests on 11 semiconductors with no atom heavier than tellurium, r²SCAN's split-off energies were typically 5% under the measured ones (in Carrier and Wei, arXiv:cond-mat/0403409), while its gaps are usually too narrow, and its spin splittings have had only one test against measurement (Sakano et al., arXiv:1205.3005)."}, "notes": ["The bands, and so the gap, were made self-consistent with spin–orbit coupling, with no atom moved.", "The crystal has an inversion, which with time reversal keeps every level twofold, so no band's spins are split.", "Coordinates of k are in the reciprocal axes of the conventional cell.", "The remaining notes are on the crystal's structure and ground state.", "r²SCAN puts Cu's and Ag's filled d levels too high, so such a compound's gap is typically 0.6 to 1.1 eV too narrow, and can close."], "caution": "The crystal's structure or ground state is in some doubt; see the notes after the results.", "structure": {"cell": {"a": 19.306, "b": 3.839, "c": 6.833, "beta": 99.41}, "sites": [["Cu", "4i", 0.0487, 0, 0.1611], ["Cu", "4i", 0.2916, 0, 0.5632], ["Zr", "4i", 0.3537, 0, 0.9669], ["Se", "4i", 0.078, 0, 0.8173], ["Se", "4i", 0.2463, 0, 0.2172], ["S", "4i", 0.4096, 0, 0.6732]], "relaxed_in": "r²SCAN", "starting_structure": "a calculated one from the Open Quantum Materials Database"}, "values": {"r²SCAN_gap_without_the_coupling_eV": 0.59, "r²SCAN_gap_with_the_coupling_eV": 0.57, "valence_top_at": "Γ", "conduction_bottom_at": "zone-boundary point k = (0, 0, 0.5)", "valence_spin_splitting_meV": 0, "valence_spin_splitting_coefficient_α_eV_Å": 0, "conduction_spin_splitting_meV": 0, "conduction_spin_splitting_coefficient_α_eV_Å": 0}, "ground_state": {"method": "r²SCAN", "program": "dft", "energy_above_hull_meV_per_atom": 9, "magnetic_order": "none"}, "notes_on_the_results": {"notes": ["Without the coupling, neither edge is a threefold level that lies clear of the other bands, so no split-off energy is given.", "The remaining notes are on the crystal's structure and ground state.", "The crystal lies 9 meV per atom above another structure of this formula, one from OQMD in space group C2/m too but with its atoms arranged differently."]}, "run_times": {"this_property": ["r²SCAN+SOC single point with band energies (12 atoms, 64 k-points, with a search for the band edges over many further k-points): 23 s on 16 vCPUs (AMD EPYC)."]}}